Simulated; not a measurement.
{"formula": "Ba3SrNi", "space_group": "Pm-3m", "property": "optical response and colour of a metal", "method": {"name": "r²SCAN", "program": "dft", "known_error": "In our tests on 21 metals, its reflectance near 633 nm missed the measured one by 4 percentage points in the median, but by 19 to 28 in copper, TiN and AuAl₂, and in an earlier test by 38 in VN."}, "notes": ["The spectrum is that of independent particles, without local fields or spin–orbit coupling. The free electrons' damping isn't calculated, but taken as 0.1 eV. The transitions between bands are smeared by 0.1 eV, and their lifetimes, which would smooth peaks and dips, are left out.", "A reflectance is a flat surface's at normal incidence, and the colour is that of its mirror reflection in daylight. They and ε are means over polarisations. The film is free-standing and has that mean ε, and the sunlight is AM1.5G. The sphere is far smaller than the wavelength, and a value for a range is a mean over photon energy. The dip is the lowest clear local minimum from 390 to 750 nm, and its place is only rough.", "The lowest plasmon is taken as the first energy at which ε₁ rises through zero with an ε₂ under 2, or under 5 if that zero is sharp. The strongest peak of energy loss can lie far higher."], "caution": "The crystal's structure or ground state is in some doubt; see the notes after the results.", "values": {"unscreened_plasma_energy_of_free_electrons_eV": 2.56, "lowest_plasmon_eV": 5.35, "interband_onset_eV": null, "reflectance_percent": {"450 nm": 56, "550 nm": 62, "633 nm": 57, "650 nm": 57}, "permittivity_at_633_nm": {"ε1": -5.7, "ε2": 14}, "dip_in_reflectance": {"wavelength_nm": 480, "reflectance_percent": 51}, "interband_ε2": {"0.5 eV": 26, "0.75 eV": 33, "1 eV": 23, "1.25 eV": 21, "1.5 eV": 15, "2 eV": 13, "3 eV": 4.2, "5 eV": 1.7}, "plasmonic_quality_−ε1/ε2_at_633_nm": 0.42, "colour_CIELAB": {"L*": 82, "a*": -3, "b*": 6, "C*": 6}, "sunlight_absorbed_by_an_opaque_piece_percent": 42, "daylight_through_a_10_nm_film_percent": 41, "absorption_of_a_small_sphere_in_water_um2_per_um3": {"400 to 700 nm": 39, "700 to 1350 nm": 8.0}, "mean_interband_ε2_from_800_to_2500_nm": 25}, "structure": {"cell": {"a": 6.293}, "sites": [["Ba", "3c", 0, 0.5, 0.5], ["Sr", "1a", 0, 0, 0], ["Ni", "1b", 0.5, 0.5, 0.5]], "relaxed_in": "r²SCAN", "starting_structure": "a calculated one from the Alexandria database"}, "ground_state": {"method": "r²SCAN", "program": "dft", "energy_above_hull_meV_per_atom": 83, "magnetic_order": "none"}, "notes_on_the_results": {"notes": ["The mean ε₁ first rises through zero at 0.50 eV, but with an ε₂ of 31 that is too damped to count as a plasmon. The lowest zero that is sharp, or has little loss, is the plasmon at 5.35 eV.", "Up to 8 eV, the mean ε₂ of the transitions between bands has local peaks of 35 at 0.7 eV and 2.1 at 5.8 eV. It is already over 1 at 0.3 eV, the lowest energy that is looked at, so no onset is given. A clear window, in which it stays under 1 just above the plasmon, is looked for only where the plasmon lies under 5 eV.", "Between 0.5 and 5 eV, a small sphere of it in water absorbs with its most prominent peak at 3.81 eV, where its cross-section for each volume is 139 μm² per μm³ and ε is −2.2 + 2.1i. The sphere's plasmon needs ε₁ near −3.5 and a small ε₂.", "The remaining notes are on the crystal's structure and ground state.", "Another structure of this formula, one from Alexandria in space group Cc, lies 38 meV per atom below the crystal."]}, "run_times": {"this_property": ["r²SCAN single point with independent-particle optics (5 atoms, 256 k-points, 120 bands, k·p interpolation between the k-points): 73 s on 4 vCPUs (Intel Xeon)."]}}